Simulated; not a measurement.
{"formula": "Tl3ScF6", "space_group": "Fm-3m", "property": "Seebeck coefficient against doping and temperature", "of": {"carriers": "holes"}, "method": {"name": "Boltzmann equation at a constant relaxation time, on HSE06's bands with spin–orbit coupling, as our own script fitted them to its levels and r²SCAN's", "program": "The DFT code and BoltzTraP2 26.3.1", "known_error": "In our only tests with gaps over 1 eV in r²SCAN, on three oxides and TiCoSb, whose gaps reach 2.2 eV, it fell short of all 14 measured coefficients, typically by a third."}, "notes": ["BoltzTraP2 interpolated the bands from 64 k-points that symmetry leaves distinct, and misses further points near the edges by about 1 meV.", "Each mass is that of one parabolic band with as many holes and the same conductivity or Seebeck coefficient.", "While one sign of carrier conducts, the coefficient depends on how the relaxation time changes with energy, and not on its length. The second set of values has scattering in proportion to the density of states, which in doped crystals missed measurements by more, nearly always falling short, and sometimes had the wrong sign.", "The highest power factor is sought among the dopings of 10¹⁷ to 10²¹ per cm³ that give the coefficient the carriers' own sign, and leave the Fermi level within 0.5 eV of the gap.", "Doping only moves the Fermi level in the static crystal's bands, which is crude at 10²¹ per cm³. Phonon drag and polarons are left out, and whether the crystal can be so doped or so heated isn't calculated.", "The remaining notes are on the crystal's structure and ground state.", "The gap of a halide in r²SCAN is typically 25 to 35% too narrow, by our tests.", "With spin–orbit coupling a gap in r²SCAN is usually too narrow, so it needn't be nearer the real one than the gap without."], "caution": "The crystal's structure or ground state is in some doubt; see the notes after the results.", "values": {"net_doping_per_cm3": [1e+18, 1e+19, 1e+20, 1e+21], "seebeck_coefficient_microvolt_per_K": {"300 K": [678, 480, 286, 116], "600 K": [756, 558, 360, 167], "900 K": [784, 585, 387, 187]}, "seebeck_coefficient_with_scattering_by_density_of_states_microvolt_per_K": {"300 K": [609, 412, 219, 68], "600 K": [718, 520, 324, 150], "900 K": [772, 574, 377, 188]}, "conductivity_over_relaxation_time_1e18_per_ohm_m_s": {"300 K": [0.017, 0.17, 1.6, 14], "600 K": [0.012, 0.12, 1.2, 11], "900 K": [0.01, 0.1, 0.99, 9.1]}, "fermi_level_below_the_valence_band_top_eV": {"300 K": [-0.14, -0.08, -0.02, 0.07], "600 K": [-0.34, -0.22, -0.1, 0.03], "900 K": [-0.56, -0.38, -0.2, -0.01]}, "conductivity_mass_in_electron_masses": {"300 K": [1.7, 1.7, 1.7, 2.1], "600 K": [2.3, 2.3, 2.3, 2.6], "900 K": [2.8, 2.8, 2.9, 3.1]}, "seebeck_mass_in_electron_masses": {"300 K": [4.2, 4.2, 4.2, 4.3], "600 K": [3.8, 3.8, 3.8, 3.6], "900 K": [3.2, 3.1, 3.1, 2.9]}, "highest_power_factor_over_relaxation_time_1e10_W_per_m_K2_s": {"300 K": 20, "600 K": 31, "900 K": 32}, "doping_at_that_power_factor_per_cm3": {"300 K": 5e+20, "600 K": 8e+20, "900 K": 9e+20}, "seebeck_coefficient_at_that_power_factor_microvolt_per_K": {"300 K": 156, "600 K": 183, "900 K": 194}, "gap_of_these_bands_eV": 3.74}, "structure": {"cell": {"a": 9.208}, "sites": [["Tl", "4a", 0, 0, 0], ["Tl", "8c", 0.25, 0.25, 0.25], ["Sc", "4b", 0.5, 0.5, 0.5], ["F", "24e", 0.282, 0, 0]], "relaxed_in": "r²SCAN", "starting_structure": "a calculated one from the Materials Cloud three-dimensional crystals database, as copied in the data set Massive Atomic Diversity"}, "ground_state": {"method": "r²SCAN", "program": "dft", "energy_above_hull_meV_per_atom": 51, "magnetic_order": "none"}, "notes_on_the_results": {"notes": ["The bands are r²SCAN's, corrected by a fit to HSE06's own levels at 36 k-points. Near the edges the fit misses a point that is left out of it by about 1 meV, on average.", "The bands have a gap of 3.74 eV, against a gap of 3.03 eV in r²SCAN with spin–orbit coupling.", "Within 0.3 eV of their top, the valence bands have maxima at L (4 valleys). Valleys with a barrier of under 15 meV between them count as one.", "The remaining notes are on the crystal's structure and ground state.", "The crystal lies 51 meV per atom above another structure of this formula, one from our own calculations in space group C2/c."]}, "run_times": {"this_property": ["r²SCAN+SOC single point with band energies, 2 runs (10 atoms, 4×4×4 k-mesh): 6 s (bands at 16 k-points) and 14 s (bands at 81 k-points) on 16 vCPUs.", "r²SCAN+SOC single point with band energies, 3 runs (10 atoms, 4×4×4 k-mesh): from 12 s (bands at 3 k-points) to 13 s (bands at 6 k-points) on 4 vCPUs (Intel Xeon), summing to 38 s.", "Gaussian-process model of a hybrid's correction to the bands, 3 runs: 1 s each on 4 vCPUs (Intel Xeon), summing to 3 s.", "HSE06+SOC single point with band energies, 2 runs (10 atoms, 3×3×3 k-mesh, light settings): 49 s (bands at 18 k-points) and 56 s (bands at 14 k-points) on 16 vCPUs.", "BoltzTraP2, band interpolation and Boltzmann transport (10 atoms, 4 bands, 64 irreducible k-points): 4 s on 4 vCPUs (Intel Xeon).", "BoltzTraP2, band interpolation and search for valleys (10 atoms, 4 bands, 64 irreducible k-points): 2 s on 4 vCPUs (Intel Xeon).", "Together these used 36 vCPU-minutes."]}}